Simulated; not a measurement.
{"formula": "Ce5AsS4", "space_group": "I4/mmm", "property": "band gap", "method": {"name": "HSE06, without phonons or spin–orbit coupling", "program": "dft", "known_error": "In our tests HSE06 left no gap in two magnets that are measured to have one of about 1 eV or more."}, "notes": ["The calculation keeps the crystal's symmetry, so it could miss a gap that needs orbitals or charges to order, or atoms to pair.", "The remaining notes are on the crystal's structure and ground state.", "r²SCAN leaves the 4f electron of trivalent Ce at the Fermi level, which can make an insulator a metal. A partly filled 4f shell has several states in r²SCAN, and a calculation can end in one that is up to 0.1 eV per atom above the lowest.", "r²SCAN can give a metal moments that are too large, or that the real one lacks, and can choose the wrong order."], "caution": "Some of these results are doubtful; see the notes after them.", "structure": {"cell": {"a": 4.155, "c": 29.281}, "sites": [["Ce", "2a", 0, 0, 0], ["Ce", "4e", 0, 0, 0.2012], ["Ce", "4e", 0, 0, 0.3982], ["As", "2b", 0, 0, 0.5], ["S", "4e", 0, 0, 0.1013], ["S", "4e", 0, 0, 0.2995]], "relaxed_in": "r²SCAN", "starting_structure": "a calculated one from the Alexandria database"}, "values": {"band_gap_eV": 0.0}, "ground_state": {"method": "r²SCAN", "program": "dft", "energy_above_hull_meV_per_atom": 10, "band_gap_eV": 0.0, "magnetic_order": "ferrimagnetic", "kind_of_order_is_decided_in_this_method": false}, "notes_on_the_results": {"notes": ["Neither spin has a gap at the Fermi level in HSE06.", "HSE06's state is the lower of two that were found with the d or f orbitals filled differently, by 27 meV per atom.", "The remaining notes are on the crystal's structure and ground state.", "The magnetic order is undecided, since the lowest states are too close to rank with confidence."]}, "run_times": {"this_property": ["HSE06 single point with band energies (10 atoms, 81 k-points, bands at 9 k-points, spin-polarised): 20 min on 16 vCPUs (Intel Xeon).", "HSE06 single point with band energies (10 atoms, 81 k-points, bands at 9 k-points, spin-polarised): 11 min on 32 vCPUs (Intel Xeon).", "PBEsol+U single point, 6 runs (10 atoms, 25 k-points, spin-polarised): 34 to 90 s each on 4 vCPUs (Intel Xeon), summing to 5.6 min.", "PBEsol+U search for the lowest filling of the orbitals (10 atoms, 25 k-points, spin-polarised, light settings): 1.9 min on 4 vCPUs (Intel Xeon).", "Together these used 12 vCPU-hours."]}}